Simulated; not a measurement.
{"formula": "KAsF6", "space_group": "R-3m", "property": "point defect", "of": {"defect": "S on F's site"}, "method": {"name": "HSE06 supercell at one k-point, with the atoms held where r²SCAN left them after a search in PBEsol, and corrected for its size", "program": "VASP 6.6.1, with our DFT code for the band gap and the permittivities, and pydefect 0.10.1 for the correction"}, "notes": ["Charges from +3 to −1 were calculated, in a supercell of 64 atoms whose images lie 9.8 Å apart. There, at one mean-value k-point, away from Γ, VASP relaxed 15 defect structures with PBEsol, and then, with r²SCAN, the best at each charge that the defect held. A relaxation stops, often at its first step in the second functional, once it is predicted to gain under 4 meV more in the first or 8 meV in the second, and that gain is counted. One that runs out of steps may have up to 50 meV left. The size correction (after Kumagai and Oba) uses a static permittivity of 4.6 to 5.3 by axis.", "The remaining notes are on the crystal's structure and ground state.", "A measured crystal that otherwise matches it is reported with a distortion to a lower symmetry, which the calculated one lacks.", "The gap of a halide in r²SCAN is typically 25 to 35% too narrow, by our tests."], "caution": "Some of these results are doubtful; see the notes after them.", "structure": {"cell": {"a": 7.376, "c": 7.153}, "sites": [["K", "3a", 0, 0, 0], ["As", "3b", 0, 0, 0.5], ["F", "18h", 0.1104, 0.8896, 0.6424]], "relaxed_in": "r²SCAN", "starting_structure": "a calculated one from the Materials Project"}, "values": {"host_band_gap_eV": 7.96, "stable_charges": [3, 2, 1, 0, -1], "further_charges_may_be_stable": true, "transition_levels": [{"charges": "+3/+2", "above_valence_band_eV": 1.93, "below_conduction_band_eV": 6.03}, {"charges": "+2/+1", "above_valence_band_eV": 2.04, "below_conduction_band_eV": 5.92}, {"charges": "+1/0", "above_valence_band_eV": 3.38, "below_conduction_band_eV": 4.58}, {"charges": "0/-1", "above_valence_band_eV": 5.78, "below_conduction_band_eV": 2.18}]}, "ground_state": {"method": "r²SCAN", "program": "our DFT code", "energy_above_hull_meV_per_atom": 0, "magnetic_order": "none"}, "notes_on_the_results": {"notes": ["VASP then ran HSE06 on five of the defect's structures and on the perfect cell, with the atoms held. Those are the states that were stable in r²SCAN or might become so, and the hybrid hasn't tested any other charge. The valence-band top is the perfect cell's highest level, moved by r²SCAN's step from its k-point to the true top, and the gap of 8.0 eV is HSE06's by our DFT code.", "As the Fermi level rises through the gap, the defect's charge goes from +3 to +2, then +1, then 0, then −1. (+3/+2) lies 1.93 eV above the valence-band top and 6.03 eV below the conduction-band bottom. (+2/+1) lies 2.04 eV above the valence-band top and 5.92 eV below the conduction-band bottom. (+1/0) lies 3.38 eV above the valence-band top and 4.58 eV below the conduction-band bottom. (0/−1) lies 5.78 eV above the valence-band top and 2.18 eV below the conduction-band bottom.", "Counting from the valence-band top, the study from r²SCAN's energies, in the same gap, has (+3/+2) at 1.67 eV; (+2/+1) at 2.07 eV; (+1/0) at 3.22 eV; (0/−1) at 5.77 eV.", "At a charge of −1, it has 1 As at 2.08 Å and 2 K at 2.95 Å, where F had 1 As at 1.74 Å and 2 K at 2.85 to 2.92 Å. At a charge of 0, with one unpaired electron and 87% of the atoms' spin on one S, it has 1 As at 2.21 Å and 2 K at 3.03 to 3.08 Å, where F had 1 As at 1.74 Å and 2 K at 2.85 to 2.92 Å, and lies 0.3 Å off the site. At a charge of +1, it has 1 F at 1.74 Å, where F had 1 As at 1.74 Å (of which 1 As is now 2.30 Å away), and lies 0.6 Å off the site, and one F atom has moved 0.9 Å towards the defect's site. At a charge of +2, with one unpaired electron and 79% of the atoms' spin on one S, it has 1 F at 1.63 Å, where F had 1 As at 1.74 Å (of which 1 As is now 2.44 Å away), and lies 0.7 Å off the site, and one F atom has moved 1.1 Å towards the defect's site. At a charge of +3, it has 2 F at 1.56 Å, where F had 1 As at 1.74 Å (of which 1 As is now 2.35 Å away), and lies 0.5 Å off the site, and 2 F atoms have moved 1.3 to 1.4 Å towards the defect's site.", "At a charge of +2, HSE06 leaves a force of 1.0 eV/Å, net of any in the perfect cell, on an atom, so that state might gain up to some tenths of an eV by relaxing.", "At a charge of +3 at least one starting structure didn't settle, or rearranged the whole cell, and is left out.", "No charge more positive than +3 was calculated, though it may reach one, so a level may be missing. Only the nearest neighbours are listed, so longer bonds may be left out.", "The charge +2 is stable by only 0.06 eV, which is within this method's error, so it may not be stable at all. HSE06 often makes so wide a gap too narrow, by a few tenths of an eV or, in the widest, by over 2 eV, so levels may lie further from one edge or both than is given, and one just inside the true gap may be missed.", "Another form of this crystal is 2 meV per atom lower, so this one may be unstable to a distortion that this supercell can't hold."], "on_the_method": {"known_error": "Only two deep acceptors' levels were checked, which were 0.06 and 0.13 eV deeper than measured."}}, "run_times": {"this_property": ["Our DFT code, r²SCAN single point (8 atoms, 100 k-points): 7 s on 4 vCPUs (AMD EPYC).", "Our DFT code, HSE06 single point (8 atoms, 54 k-points): 8 s on 16 vCPUs (AMD EPYC).", "Our DFT code, r²SCAN single point with band energies (8 atoms, 160 k-points, bands at 4 k-points): 10 s on 4 vCPUs (AMD EPYC).", "Our DFT code, r²SCAN DFPT Γ-point phonons, permittivity and Born charges with their ground state (8 atoms, 100 k-points, further k-points of its own for the field's response): 16 s on 16 vCPUs (AMD EPYC).", "pydefect, finite-size charge corrections, 20 runs: 2 to 4 s each on 4 vCPUs (AMD EPYC), summing to 50 s.", "Its runs, timed or not, include those on the perfect crystal, and the semilocal search for the defect's structures."]}}